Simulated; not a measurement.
{"formula": "TiSn9O20", "space_group": "C2/m", "property": "relaxed structure and formation energy", "method": {"name": "r²SCAN", "program": "dft", "known_error": "On oxides and halides in our tests, it missed measured formation enthalpies by 0.07 eV per atom and volumes by 1% on average. Its competing phases and elements may have used any of our builds. Put on one zero, their energies agreed within 0.13 meV per atom in nine of ten, but about one magnetic run in fifty ended in another state."}, "notes": ["A learned potential took the relaxation's first steps, and DFT finished it. No distortion of lower symmetry was looked for, except any that an order of spins or orbitals brings, so the crystal may be unstable against one.", "The values with spin–orbit coupling rest on a further run, with no atom moved. All the others leave it out.", "The hull is built from a list of measured and predicted phases of these elements, in the same method. Most of those were relaxed by a learned potential and then loosely by DFT, which in a few left the potential's cell as it was.", "In our tests the cohesive energies of 22 transition metals missed by 0.4 eV per atom on average, and a compound carries its elements' errors in proportion.", "A label such as Sn1 counts that element's sites, in the structure's order.", "The formation energy is relative to ω-Ti (lower in r²SCAN than its usual form), grey Sn and O₂ molecules.", "Our list of phases has no other structure of this formula, so none was compared.", "The relaxed crystal is itself among the listed phases, one from the Materials Project.", "The gap in r²SCAN is typically 20 to 30% too narrow, by our tests."], "caution": "Some of these results are doubtful; see the notes after them.", "structure": {"cell": {"a": 14.379, "b": 6.705, "c": 7.425, "beta": 92.48}, "sites": [["Ti", "2a", 0, 0, 0], ["Sn", "2c", 0, 0, 0.5], ["Sn", "4i", 0.1976, 0, 0.1988], ["Sn", "4i", 0.1994, 0, 0.7015], ["Sn", "4i", 0.3992, 0, 0.4013], ["Sn", "4i", 0.4012, 0, 0.9022], ["O", "4g", 0, 0.2987, 0], ["O", "4i", 0.0565, 0, 0.2469], ["O", "4i", 0.1329, 0, 0.9428], ["O", "4i", 0.2599, 0, 0.4554], ["O", "4i", 0.338, 0, 0.1451], ["O", "4i", 0.4618, 0, 0.6567], ["O", "8j", 0.1009, 0.1946, 0.5952], ["O", "8j", 0.1999, 0.3056, 0.1976]], "relaxed_in": "r²SCAN", "before_relaxation": {"source": "a calculated one from the Materials Project", "space_group": "C2/m", "cell": {"a": 14.403, "b": 6.712, "c": 7.434, "beta": 92.44}, "sites": [["Ti", "2a", 0, 0, 0], ["Sn", "2c", 0, 0, 0.5], ["Sn", "4i", 0.1977, 0, 0.1988], ["Sn", "4i", 0.1994, 0, 0.7016], ["Sn", "4i", 0.3992, 0, 0.4012], ["Sn", "4i", 0.4012, 0, 0.9021], ["O", "4g", 0, 0.2986, 0], ["O", "4i", 0.0566, 0, 0.247], ["O", "4i", 0.133, 0, 0.9428], ["O", "4i", 0.2599, 0, 0.4554], ["O", "4i", 0.338, 0, 0.145], ["O", "4i", 0.4617, 0, 0.6567], ["O", "8j", 0.1008, 0.1947, 0.5955], ["O", "8j", 0.1999, 0.3056, 0.1976]]}}, "values": {"formation_energy_eV_per_atom": -2.003, "energy_above_hull_meV_per_atom": 11, "cohesive_energy_eV_per_atom": 5.03, "band_gap_eV": 2.21, "density_g_per_cm3": 6.67, "volume_Å3_per_atom": 11.92, "magnetic_order": "none", "formation_energy_with_spin_orbit_eV_per_atom": -1.996, "band_gap_with_spin_orbit_eV": 2.21, "dimensions_of_bonding": 3, "is_polar": false, "nearest_neighbours_Å": {"Ti–O": 1.97, "Sn–O": 2.05}, "neighbours": {"Ti": "6 O (2 at 1.97, 2 at 1.98 and 2 at 2.00 Å) [TiO₆ octahedron, angles 81 to 99°]", "Sn1, Sn2, Sn3, Sn4 and Sn5": "6 O at 2.05 to 2.08 Å [SnO₆ octahedron, angles 76 to 103°]", "O1, O2 and O3": "1 Ti at 1.97 to 2.00 Å and 2 Sn at 2.07 to 2.08 Å", "O4, O5, O6, O7 and O8": "3 Sn at 2.05 to 2.07 Å"}, "shortest_distances_of_other_pairs_Å": {"Sn–Sn": 3.13, "Ti–Sn": 3.14}, "lowest_mixture_of_other_formulas": [{"formula": "SnO2", "space_group": "P4_2/mnm", "share_of_atoms": 0.9, "formation_energy_eV_per_atom": -1.869, "structure_is_from": "the Materials Project"}, {"formula": "TiO2", "space_group": "I4_1/amd", "share_of_atoms": 0.1, "formation_energy_eV_per_atom": -3.326, "structure_is_from": "the Materials Project"}], "energy_above_that_mixture_meV_per_atom": 11}, "notes_on_the_results": {"notes": ["Through its 6 O, Ti shares edges with 2 Sn, and corners with 8 Sn. Through its 6 O, each Sn shares edges with 0 to 1 Ti and 1 to 2 Sn, and corners with 0 to 2 Ti and 6 to 8 Sn (Sn–O–Sn 125 to 130°).", "The TiO₂ in the mixture lies 14 meV per atom below its usual form, which is in space group P4_2/mnm (COD 9001681).", "No moments survive from a start with parallel spins.", "Whether the band gap is direct is left open, since the calculated cell is nearly 5 copies of a smaller one, whose bands it folds together."]}, "run_times": {"relaxation_and_ground_state": ["The learned potential PET-MAD, first guess at the structure, which DFT may not use (30 atoms): 19 s on 4 vCPUs (Intel Xeon).", "r²SCAN single point, 3 runs (30 atoms): from 8 s (18 k-points) to 62 s (36 k-points, spin-polarised) on 4 vCPUs, summing to 96 s.", "r²SCAN relaxation (30 atoms, 36 k-points, 4 steps): 79 s on 4 vCPUs (AMD EPYC 7R43).", "r²SCAN single point with band energies (30 atoms, 36 k-points, bands at 65 k-points): 3 s on one H100 GPU.", "r²SCAN single point with band energies (30 atoms, 36 k-points, bands at 5 k-points): 21 s on 4 vCPUs (Intel Xeon 6975P-C).", "r²SCAN+SOC single point with band energies (30 atoms, 18 k-points, bands at 10 k-points): 18 s on 16 vCPUs (Intel Xeon).", "Together these used 19 vCPU-minutes and 3 s of an H100."]}}